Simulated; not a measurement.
{"formula": "Fe7Ni5", "space_group": "Cmmm", "property": "plasma frequency and Fermi velocity", "method": {"name": "r²SCAN", "program": "The DFT code and BoltzTraP2 26.3.1", "known_error": "In our tests on 28 metals, its plasma frequencies missed the measured ones by 13% in the median and were mostly too high, most of all in the magnets Fe and FeSn, at 1.7 and 2.6 times the measured."}, "notes": ["BoltzTraP2 interpolated the bands from 4700 irreducible k-points. The sums over the Fermi surface are at 300 K, without spin–orbit coupling. The plasma frequency is Drude's, unscreened. All electrons are taken to have one mean free path λ, which isn't calculated. Correlations that make electrons heavier are left out.", "These are the figures of the magnetic order that is given, and can change much with that order.", "The remaining notes are on the crystal's structure and ground state.", "r²SCAN puts the magnetic metals Cr, Fe and Co too low in energy beside many of their compounds, so one that has been made can seem unstable, most of all where that element is among its competing phases.", "r²SCAN can give a metal moments that are too large, or that the real one lacks, and can choose the wrong order."], "values": {"plasma_frequency_eV": 6.13, "rms_fermi_velocity_1e5_m_per_s": 5.03, "resistivity_times_mean_free_path_1e-16_ohm_m2": 10.4, "lowest_plasma_frequency_eV": 5.93, "highest_plasma_frequency_eV": 6.26, "resistivity_times_mean_free_path_along_best_axis_1e-16_ohm_m2": 8.72, "resistivity_times_mean_free_path_along_worst_axis_1e-16_ohm_m2": 11.5, "spin_polarisation_of_current_percent": 86}, "structure": {"cell": {"a": 5.369, "b": 15.46, "c": 3.302}, "sites": [["Fe", "2a", 0, 0, 0], ["Fe", "4i", 0, 0.172, 0], ["Fe", "8q", 0.2452, 0.4151, 0.5], ["Ni", "2b", 0.5, 0, 0], ["Ni", "4f", 0.25, 0.25, 0.5], ["Ni", "4i", 0, 0.3352, 0]], "relaxed_in": "r²SCAN", "starting_structure": "a calculated one from the Alexandria database"}, "ground_state": {"method": "r²SCAN", "program": "dft", "energy_above_hull_meV_per_atom": 55, "magnetic_order": "ferromagnetic"}, "notes_on_the_results": {"notes": ["The plasma frequency is 6.26 eV along b, 6.19 along c and 5.93 along a, with a root mean square of 6.13.", "The resistivity times λ is 8.72 × 10⁻¹⁶ Ω m² along c, 11.5 along a and 11.5 along b, with a harmonic mean of 10.4.", "The mean plasma frequency is 5.90 eV for the majority spin and 1.65 eV for the minority spin, which add in squares. In these sums the two spins have 0.13 and 0.52 states per eV and atom, with root-mean-square velocities of 10.7 and 1.52 × 10⁵ m/s. With one relaxation time, the current's spin polarisation is 86%, in favour of the majority spin."]}, "run_times": {"this_property": ["r²SCAN single point with band energies, 34 runs (12 atoms, 640 k-points, spin-polarised): from 27 s (bands at 283 k-points) to 73 s (bands at 313 k-points) on 16 vCPUs, summing to 23 min.", "BoltzTraP2, band interpolation and Boltzmann transport, 4 runs (12 atoms): from 38 s (20 bands, 110 irreducible k-points) to 62 s (20 bands, 1,694 irreducible k-points) on 4 vCPUs (AMD EPYC), summing to 3.2 min.", "BoltzTraP2, band interpolation and Boltzmann transport (12 atoms, 20 bands, 4,700 irreducible k-points): 1.9 min on 32 vCPUs (Intel Xeon).", "Together these used 7.4 vCPU-hours."]}}